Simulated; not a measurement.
{"formula": "ZrCuGaGe", "space_group": "P4/nmm", "property": "optical response and colour of a metal", "method": {"name": "r²SCAN", "program": "dft", "known_error": "In our tests on 21 metals, its reflectance near 633 nm missed the measured one by 4 percentage points in the median, but by 19 to 28 in copper, TiN and AuAl₂, and in an earlier test by 38 in VN."}, "notes": ["The spectrum is that of independent particles, without local fields or spin–orbit coupling. The free electrons' damping isn't calculated, but taken as 0.1 eV. The transitions between bands are smeared by 0.1 eV, and their lifetimes, which would smooth peaks and dips, are left out.", "A reflectance is a flat surface's at normal incidence, and the colour is that of its mirror reflection in daylight. They and ε are means over polarisations. The film is free-standing and has that mean ε, and the sunlight is AM1.5G. The sphere is far smaller than the wavelength, and a value for a range is a mean over photon energy. The dip is the lowest clear local minimum from 390 to 750 nm, and its place is only rough.", "r²SCAN puts the filled d bands of Cu too high, so any transitions from them begin too low, in a true metal by some tenths of an eV.", "The lowest plasmon is taken as the first energy at which ε₁ rises through zero with an ε₂ under 2, or under 5 if that zero is sharp. The strongest peak of energy loss can lie far higher. Over 8 eV ε₁ often grazes zero, so the plasmon can be many eV wide, and another zero could have counted. Its energy hasn't been tested against measurement."], "values": {"unscreened_plasma_energy_of_free_electrons_eV": 5.31, "least_unscreened_plasma_energy_over_polarisations_eV": 4.91, "polarisation_of_plasmon_and_onset": "across c", "lowest_plasmon_eV": 16.47, "interband_onset_eV": null, "reflectance_percent": {"450 nm": 48, "550 nm": 44, "633 nm": 47, "650 nm": 48}, "permittivity_at_633_nm": {"ε1": 0.22, "ε2": 13}, "dip_in_reflectance": {"wavelength_nm": 570, "reflectance_percent": 43}, "interband_ε2": {"0.5 eV": 53, "0.75 eV": 47, "1 eV": 22, "1.25 eV": 19, "1.5 eV": 18, "2 eV": 13, "3 eV": 16, "5 eV": 9.9}, "colour_CIELAB": {"L*": 73, "a*": 2, "b*": -3, "C*": 4}, "sunlight_absorbed_by_an_opaque_piece_percent": 41, "daylight_through_a_10_nm_film_percent": 31, "width_of_hyperbolic_range_eV": 0.0, "absorption_of_a_small_sphere_in_water_um2_per_um3": {"400 to 700 nm": 15, "700 to 1350 nm": 6.8}, "mean_interband_ε2_from_800_to_2500_nm": 30}, "structure": {"origin_choice": 2, "cell": {"a": 3.827, "c": 9.028}, "sites": [["Zr", "2c", 0.25, 0.25, 0.2469], ["Cu", "2a", 0.75, 0.25, 0], ["Ga", "2b", 0.75, 0.25, 0.5], ["Ge", "2c", 0.25, 0.25, 0.8161]], "relaxed_in": "r²SCAN", "starting_structure": "a calculated one from the Alexandria database"}, "ground_state": {"method": "r²SCAN", "program": "dft", "energy_above_hull_meV_per_atom": 70, "magnetic_order": "none"}, "notes_on_the_results": {"notes": ["The free electrons' plasma energy is 5.31 eV (5.5 across c and 4.9 along c). The plasmon is given for light polarised across c, where the crystal conducts best. That polarisation's ε₁ first rises through zero at 1.93 eV, but with an ε₂ of 13 that is too damped to count as a plasmon. The lowest zero that is sharp, or has little loss, is the plasmon at 16.47 eV.", "Up to 8 eV, the mean ε₂ of the transitions between bands has a local peak of 17 at 2.6 eV. For light polarised across c, the ε₂ of the transitions between bands is already over 1 at 0.3 eV, the lowest energy that is looked at, so no onset is given. A clear window, in which it stays under 1 just above the plasmon, is looked for only where the plasmon lies under 5 eV.", "The absorption of a small sphere of it in water has no strong, clear peak between 0.5 and 5 eV, but rises to 54 μm² per μm³ by 5 eV. The sphere's plasmon needs ε₁ near −3.5 and a small ε₂.", "From 2.88 eV to 3.92 eV, ε₁ is negative for one polarisation and positive for another. But to count as hyperbolic it has to be larger in size than ε₂ in both, and no such range is 0.05 eV wide. Within that stretch it comes nearest at 3.26 eV, where ε is 4.0 + 17i across c and −3.6 + 15i along c."]}, "run_times": {"this_property": ["r²SCAN single point with independent-particle optics (8 atoms, 432 k-points, 110 bands, k·p interpolation between the k-points): 59 s on 4 vCPUs (AMD EPYC)."]}}